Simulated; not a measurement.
{"formula": "Ti5Ga11", "space_group": "P4mm", "property": "electric field gradients and quadrupole couplings", "method": {"name": "r²SCAN", "program": "dft", "known_error": "In our tests on 74 crystals, 83 quadrupole couplings of various elements lay typically 10% from the measured ones, and within 25% four times in five, though small ones can be far off."}, "notes": ["The gradients are for atoms at rest. Vzz is the tensor's principal value of largest size. A coupling is the size of eQVzz/h, for the isotope's tabulated quadrupole moment Q (Stone, IAEA, INDC(NDS)-0833, 2021). A site's number counts its element's sites in the structure's order."], "caution": "Some of these results are doubtful; see the notes after them.", "structure": {"cell": {"a": 3.862, "c": 16.513}, "sites": [["Ti", "1a", 0, 0, 0], ["Ti", "1a", 0, 0, 0.2392], ["Ti", "1a", 0, 0, 0.4812], ["Ti", "1b", 0.5, 0.5, 0.4938], ["Ti", "1b", 0.5, 0.5, 0.7338], ["Ga", "1a", 0, 0, 0.7347], ["Ga", "1b", 0.5, 0.5, 0.2425], ["Ga", "1b", 0.5, 0.5, 0.9913], ["Ga", "2c", 0.5, 0, 0.1176], ["Ga", "2c", 0.5, 0, 0.3674], ["Ga", "2c", 0.5, 0, 0.6093], ["Ga", "2c", 0.5, 0, 0.8647]], "relaxed_in": "r²SCAN", "starting_structure": "a guess, made by putting other elements into another crystal's structure, and relaxing or resizing it with learned potentials"}, "values": {"sites": {"Ti1": {"Vzz_1e21_V_per_m2": -0.87, "asymmetry": 0.0, "isotope": "49Ti", "quadrupole_coupling_size_MHz": 5.21, "highest_NQR_line_MHz": 1.12}, "Ti2": {"Vzz_1e21_V_per_m2": 0.56, "asymmetry": 0.0, "isotope": "49Ti", "quadrupole_coupling_size_MHz": 3.32, "highest_NQR_line_MHz": 0.712}, "Ti3": {"Vzz_1e21_V_per_m2": 3.06, "asymmetry": 0.0, "isotope": "49Ti", "quadrupole_coupling_size_MHz": 18.3, "highest_NQR_line_MHz": 3.92}, "Ti4": {"Vzz_1e21_V_per_m2": 3.01, "asymmetry": 0.0, "isotope": "49Ti", "quadrupole_coupling_size_MHz": 18.0, "highest_NQR_line_MHz": 3.86}, "Ti5": {"Vzz_1e21_V_per_m2": -1.25, "asymmetry": 0.0, "isotope": "49Ti", "quadrupole_coupling_size_MHz": 7.45, "highest_NQR_line_MHz": 1.6}, "Ga1": {"Vzz_1e21_V_per_m2": 9.34, "asymmetry": 0.0, "Vzz_axis": "along c", "isotope": "69Ga", "quadrupole_coupling_size_MHz": 38.6, "highest_NQR_line_MHz": 19.3}, "Ga2": {"Vzz_1e21_V_per_m2": 8.1, "asymmetry": 0.0, "Vzz_axis": "along c", "isotope": "69Ga", "quadrupole_coupling_size_MHz": 33.5, "highest_NQR_line_MHz": 16.7}, "Ga3": {"Vzz_1e21_V_per_m2": 8.99, "asymmetry": 0.0, "Vzz_axis": "along c", "isotope": "69Ga", "quadrupole_coupling_size_MHz": 37.2, "highest_NQR_line_MHz": 18.6}, "Ga4": {"Vzz_1e21_V_per_m2": 7.15, "asymmetry": 0.02, "Vzz_axis": "at right angles to c", "isotope": "69Ga", "quadrupole_coupling_size_MHz": 29.5, "highest_NQR_line_MHz": 14.8}, "Ga5": {"Vzz_1e21_V_per_m2": 4.15, "asymmetry": 0.74, "Vzz_axis": "at right angles to c", "isotope": "69Ga", "quadrupole_coupling_size_MHz": 17.1, "highest_NQR_line_MHz": 9.33}, "Ga6": {"Vzz_1e21_V_per_m2": 5.25, "asymmetry": 0.8, "Vzz_axis": "at right angles to c", "isotope": "69Ga", "quadrupole_coupling_size_MHz": 21.7, "highest_NQR_line_MHz": 12.0}, "Ga7": {"Vzz_1e21_V_per_m2": -1.94, "asymmetry": 0.41, "Vzz_axis": "along c", "isotope": "69Ga", "quadrupole_coupling_size_MHz": 8.02, "highest_NQR_line_MHz": 4.12}}}, "ground_state": {"method": "r²SCAN", "program": "dft", "energy_above_hull_meV_per_atom": 38, "magnetic_order": "none"}, "notes_on_the_results": {"notes": ["By Löwdin's projections, Ga1's p orbital along the axis of Vzz holds 0.55 electrons, and the two across it 0.77 each on average; Ga2's p orbital along the axis of Vzz holds 0.59 electrons, and the two across it 0.78 each on average; Ga3's p orbital along the axis of Vzz holds 0.56 electrons, and the two across it 0.77 each on average. These counts move charge from anions to cations, so they compare only between sites with like neighbours, and to about 0.03 electron. In our tests such counts followed large changes of a gradient, but not always those of about 10%.", "At Ti1, Ti2, Ti3, Ti4 and Ti5, a coarser mesh of k-points may change the gradient by up to a quarter, or by 0.04 × 10²¹ V/m² where it is small.", "Where the asymmetry is near 1, Vzz's sign and axis say little."]}, "run_times": {"this_property": ["r²SCAN single point with electric field gradients, 2 runs (16 atoms): 31 s (507 k-points) and 64 s (864 k-points) on 16 vCPUs (Intel Xeon).", "r²SCAN single point (16 atoms, 507 k-points): 44 s on 16 vCPUs (Intel Xeon).", "Together these used 37 vCPU-minutes."]}}